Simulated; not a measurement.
{"formula": "Ni3Pt", "space_group": "C2/m", "property": "magnetic ground state among collinear orders", "method": {"name": "r²SCAN", "program": "dft", "known_error": "On metals of V to Ni other than oxides and halides in our tests, it told rightly whether a magnet has a net moment or is an antiferromagnet in 82 of 96, made strong magnets' net moments 14% too large on average, and gave moments to 13 of 22 that have no magnetic order. Its competing phases and elements may have used one too. Put on one zero, their energies agreed within 0.13 meV per atom in nine of ten, but about one magnetic run in fifty ended in another state."}, "notes": ["The moments are spins alone, and a site's is that within a sphere whose radius is about 0.4 of its atom's shortest bond.", "A label such as Ni1 counts that element's sites, in the structure's order.", "The values with spin–orbit coupling rest on a further run, with no atom moved and the spins started along c. All the others leave it out.", "Moments that are too large can reverse the polarisation's sign, as they do in iron.", "In our tests r²SCAN made most magnetic metals' net moments too large, a few by over half. A weak moment can be several times too large, and even a large one may not be real."], "caution": "Some of these results are doubtful; see the notes after them.", "structure": {"cell": {"a": 8.464, "b": 2.628, "c": 4.399, "beta": 100.93}, "sites": [["Ni", "2a", 0, 0, 0], ["Ni", "4i", 0.2524, 0, 0.7619], ["Pt", "2d", 0, 0.5, 0.5]], "relaxed_in": "r²SCAN", "starting_structure": "a calculated one from the Alexandria database"}, "values": {"magnetic_order": "ferromagnetic", "kind_of_order_is_decided_in_this_method": true, "net_moment_μB_per_formula_unit": 2.62, "magnetisation_T": 0.64, "site_moments_μB": {"Ni1": 0.74, "Ni2": 0.91, "Pt": 0.29}, "spin_polarisation_at_fermi_level_percent": -58, "with_spin_orbit": {"sizes_of_spin_moments_μB": {"Ni": {"from": 0.72, "to": 0.9}, "Pt": 0.28}, "net_spin_moment_μB_per_formula_unit": 2.58}, "without_it_on_the_same_k_points": {"sizes_of_spin_moments_μB": {"Ni": {"from": 0.73, "to": 0.91}, "Pt": 0.29}, "net_spin_moment_μB_per_formula_unit": 2.62}, "list_of_orders": [{"order": "parallel spins", "energy_meV_per_magnetic_atom": 0}, {"order": "spins opposed in none of the Ni2–Ni2 pairs at 2.48 Å, none of the Ni1–Ni2 pairs at 2.53 Å, all of the Ni2–Ni2 pairs at 2.64 Å and all of the Ni1–Ni2 pairs at 3.62 Å", "energy_meV_per_magnetic_atom": 45}, {"order": "spins opposed in none of the Ni2–Ni2 pairs at 2.48 Å, half of the Ni1–Ni2 pairs at 2.53 Å, none of the Ni2–Ni2 pairs at 2.64 Å and half of the Ni1–Ni2 pairs at 3.62 Å", "energy_meV_per_magnetic_atom": 84}, {"order": "spins opposed in all of the Ni2–Ni2 pairs at 2.48 Å, none of the Ni1–Ni2 pairs at 2.53 Å, none of the Ni2–Ni2 pairs at 2.64 Å and none of the Ni1–Ni2 pairs at 3.62 Å", "energy_meV_per_magnetic_atom": 97}]}, "measured": ["Measured on Ni0.75Pt0.25 (alloy): saturation moment per atom 0.44 μB."], "ground_state": {"method": "r²SCAN", "program": "dft", "energy_above_hull_meV_per_atom": 24}, "notes_on_the_results": {"notes": ["By their coarse meshes of k-points, the list's energies can be several meV off.", "The polarisation is averaged over about 0.1 eV, and is negative since it favours the minority spin.", "The crystal lies 24 meV per atom above another structure of this formula, one from the Materials Project in space group Pm-3m.", "This is the lowest state found from 16 collinear starts. The list's distances and energies, per Ni, are from rougher runs with fewer k-points, on the structure relaxed from parallel spins. With the two compared states relaxed and with the full k-points, the best other state lies 47 meV per Ni higher. The list leaves out further states, from +99 up."]}}